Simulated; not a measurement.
{"formula": "AuIn6Ge2", "space_group": "P-62m", "property": "electric field gradients and quadrupole couplings", "method": {"name": "r²SCAN", "program": "dft", "known_error": "These runs use's own PAW data, which differ from the ground state's."}, "notes": ["The gradients are for atoms at rest. Vzz is the tensor's principal value of largest size. A coupling is the size of eQVzz/h, for the isotope's tabulated quadrupole moment Q (Stone, IAEA, INDC(NDS)-0833, 2021). A site's number counts its element's sites in the structure's order.", "Spin–orbit coupling is left out, which can move the gradients at and beside Au and In. In our tests it moved some heavy elements' by next to nothing, and Bi's in Bi₂Se₃ by over half."], "caution": "Some of these results are doubtful; see the notes after them.", "structure": {"cell": {"a": 7.556, "c": 4.29}, "sites": [["Au", "1a", 0, 0, 0], ["In", "3f", 0.3981, 0, 0], ["In", "3g", 0.741, 0, 0.5], ["Ge", "2d", "1/3", "2/3", 0.5]], "relaxed_in": "r²SCAN", "starting_structure": "a calculated one from the Alexandria database"}, "values": {"sites": {"Au": {"Vzz_1e21_V_per_m2": 3.28, "asymmetry": 0.0, "Vzz_axis": "along c", "isotope": "197Au", "quadrupole_coupling_size_MHz": 43.4, "highest_NQR_line_MHz": 21.7}, "In1": {"Vzz_1e21_V_per_m2": -3.74, "asymmetry": 0.73, "isotope": "115In", "quadrupole_coupling_size_MHz": 69.9, "highest_NQR_line_MHz": 11.1}, "In2": {"Vzz_1e21_V_per_m2": -0.81, "asymmetry": 0.07, "isotope": "115In", "quadrupole_coupling_size_MHz": 15.1, "highest_NQR_line_MHz": 2.51}, "Ge": {"Vzz_1e21_V_per_m2": 1.46, "asymmetry": 0.0, "isotope": "73Ge", "quadrupole_coupling_size_MHz": 6.94, "highest_NQR_line_MHz": 1.16}}}, "ground_state": {"method": "r²SCAN", "program": "dft", "energy_above_hull_meV_per_atom": 112, "magnetic_order": "none"}, "notes_on_the_results": {"notes": ["By Löwdin's projections in the DFT code, Au's d orbitals hold 9.59 electrons, and dxy + dx²−y² − (dxz + dyz)/2 − dz² is +0.01, with z along the axis of Vzz. These counts move charge from anions to cations, so they compare only between sites with like neighbours, and to about 0.03 electron. A positive imbalance makes Vzz more positive, but uneven p orbitals, which aren't counted, often outweigh it.", "The gradient at Au is less sure than the known error says. Those of linear gold(I) were 11 to 38% too small, and those of square-planar gold(III) up to 1.9 mm/s off, most of all where the measured one is near zero.", "At In1, In2 and Ge, a coarser mesh of k-points may change the gradient by up to a quarter, or by 0.04 × 10²¹ V/m² where it is small."]}, "run_times": {"this_property": ["r²SCAN single point with electric field gradients (9 atoms, 2,299 k-points): 50 s on 4 vCPUs (Intel Xeon).", "r²SCAN single point with electric field gradients on a coarser k-mesh as a check (9 atoms, 1,215 k-points): 56 s on 4 vCPUs (Intel Xeon).", "r²SCAN single point (9 atoms, 588 k-points): 71 s on 4 vCPUs (Intel Xeon).", "Together these used 12 vCPU-minutes."]}}